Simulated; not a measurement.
{"film": "Al3Sc", "face": "Al₃Sc(111)", "precursor": "Sc(Me-amd)3", "co_reactants": ["AlI3", "H2"], "abbreviations": {"HMe-amd": "N,N'-dimethylacetamidine, C4H10N2", "Me-amd": "N,N'-dimethylacetamidinate, C4H9N2"}, "about": "A calculated cycle of thermal atomic layer deposition (ALD), in growth on one face of the film itself, so it says nothing of nucleation on another material. Its values are calculated, and use a measurement only where they say so. The precursor and the process may never have been tried, and volatility wasn't calculated. * marks an adsorbed species, (g) a gas and (s) a solid. Formulas show which atoms are joined, and no multiple bonds.", "caveat": "In rev-vdW-DF2's tests of this slab with Cl, CO and an adatom, a finer k-mesh than the energies' moved an energy of adsorption by up to 0.03 eV (2.3%), a wider cell (where the site was the same) by 0.04 eV (2.8%), and more held layers by 0.11 eV (7.6%), where the percentages are of those energies' mean size.", "series": ["Thermal ALD on Al₃Sc(111) with AlI3 and then H2, in which the metal's precursor changes", "Thermal ALD on Al₃Sc(111) from Sc(Me-amd)3, in which the co-reactant changes", "Thermal ALD from Sc(Me-amd)3 and AlI3 and then H2, in which the film or its face changes"], "conditions": "Sc(Me-amd)3 at 10 Pa for 2 s, then AlI3 at 100 Pa for 10 s, then H2 at 100 Pa for 10 s, each followed by 5 s in vacuum. Single AlI3 units are in equilibrium with larger molecules, which are taken to land as such units with no barrier.", "method": {"slab": "The slab was cut from the crystal at rev-vdW-DF2's lattice (a = 4.094 Å), and is 7.3 Å thick, with its lowest 50% of atoms held and Al and Sc outermost. In rev-vdW-DF2 it had the lowest surface energy of 9 endings of 5 low-index faces that aren't polar, each in its smallest cell, at chemical potentials midway between those of the film's equilibria with its two neighbouring solids.", "dft": "Plane-wave PAW DFT in our DFT code. Each adsorbed fragment and each step was calculated alone on a slab about 11 to 14 Å wide. Learned potentials proposed poses and paths, and rev-vdW-DF2 gave the structures and the adsorbates' harmonic vibrations. r²SCAN+rVV10, optB88-vdW and RPBE are single points on those. optB88-vdW is close kin to rev-vdW-DF2, so their agreement shows little. RPBE has no dispersion, and can leave a molecule unbound on those structures, which acts as a false barrier to its landing, so its kinetics means little for bulky precursors.", "network": "The steps were listed by rule: the loss of each ligand, the scissions of small fragments, chosen transfers of H and of ligands, and the ways to volatile products. A step outside that list may be faster. A metal complex or silane that any of our cycles doses is taken only in the pose in which it lands, even where a step makes it on the face. Some have a form that is lower by 0.2 to about 2 eV, so such a step can be far too slow. A larger ligand breaks down only by the one or two routes that a rough search with the learned potential PET-MAD found easiest, and takes H in one order. That choice matters: for one Ru precursor, adding other cycles' carbon fragments cut the growth 7 to 600 times, and the precursor's own deposition thousands of times. The co-reactant by itself runs on all this cycle's steps, which depend on the precursor's ligands, so its own deposit, and whether growth counts as self-limited, can differ greatly between cycles on one face.", "rates": "Harmonic transition-state theory, on the adsorbates' own modes less a saddle's lowest, with those under 50 cm⁻¹ raised to that, and ideal gases with their full entropy. There's no tunnelling, and equivalent paths count once. Diffusion and a molecule's landing in its adsorbed state are assumed to have no barrier. An atom joins or leaves a solid, with no barrier, as a bare adatom. On a flat face a lone one usually lies well above the solid, so the last ligand may leave more easily at a real step or island. A metal atom can also do so with one of the face's O, as at a kink, and in a further run with one halogen. Either can give etching, which may or may not be real. Where DFT's layers of a compound film's own elements, or of Al or Zn, gather into islands, atoms also pass straight between those and the solids, which can speed etching as well as growth, though a step's values are a lone adatom's. Other atoms first have to leave theirs.", "simulation": "Our own mean-field rate equations, with 15 sites a nm² and nothing fitted to measurements, ran from the clean face for up to 100 cycles. Residues can go on building up for thousands, so even a growth that isn't marked as still changing may later fall, or stop. By-products never return, one with a metal, Si or B but no C or H leaves no faster than its vapour pressure in that functional allows (where it isn't also a reactant, and the calculated solids and 100 Pa of O2 can make it up; RPBE's is often many powers of ten above the others', and can give false etching), and the face keeps its structure. In a cycle, residues stay on top and block the face, and a solid that their chemical potentials favour is only noted. The precursor was also run by itself, on the steps that all its cycles on this face share, and once more with its metal's carbides, nitrides, oxides and phosphides free to grow and one atomic layer of the film within reach. Any carbon of its own can also become graphite, with no barrier, in a third such run, and in no other. In those three its own O, and its N except on a nitride, are crowded as its other fragments are. No other solid has a surface of its own, so the model can miss the growth of an oxide that ends a real window. The cycles ended sooner only where they repeated exactly, or were very slow to integrate. Any others are marked as still changing if their deposit varied by over 5% plus 0.005 atoms a nm² in the last 30, unless they swing. A swing's mean can depend on the time steps. The metal and each calculated compound of the film's two elements can grow, with no barrier to nucleation or to mixing, though a bare metal atom reaches a compound only through its pure solid, and one atomic layer of the earlier film can react in each cycle, or in the whole of a reactant's run by itself. Many windows rest on that depth. Bare foreign adatoms that are under 1e-20 a site name no solid, unless the face also holds islands of them, or bare carbon chains.", "crowding": "A fragment's binding weakens as in DFT's layers of it, or of one with the same two or more atoms other than H, and steeply beyond the densest, which a small cell can make too sharp for a large ligand. Any other, and NH3, is raised by the layer's spreading pressure times its van der Waals footprint, and if it's volatile by at most its binding. Any attraction in DFT's layers is left out, unless single atoms gather into islands. A gas with a calculated vapour pressure counts as volatile above 1e-4 Pa, a sharp switch that can itself start or stop the growth. Only this cycle's own layers lend their curves, so another cycle on this face may crowd the same fragment differently. A molecule that may lie on top of the layer takes almost no room, so one that evaporates slowly can pile up past a layer. A metal complex's saddle is raised as its reactants are, and any other by the mean of its two sides. There are no hydrogen bonds between unlike species, so NH3 and H2O are hindered too much. In 5678 of our rev-vdW-DF2 calculations of a fragment or a saddle in a layer of another, made after this rule was chosen, the mean rise was 0.52 eV, and 0.80 eV by this rule, whose mean error was 0.50 eV (77% of the rises' mean size). 40% of those layers were of O, CO, Cl or F, and 75% on pure metals. A full layer can jam, since a step's products need their whole size in it, which can give a false lack of growth. Growth can be very sensitive to those sizes: making one residue 7% smaller cut one cycle's a hundredfold, and giving fragments that differ only in H their own sizes, in place of one, moved some onsets by over 200 K, in several functionals alike. The model also assumes that H crowds only H, that bare metal atoms crowd only each other, that a co-reactant's own O, N, halogen, Si, B, Al or Zn species crowd only each other (but for O beside a halide or oxide precursor), and that all the rest crowd each other. In DFT's layers those groups do crowd each other. The assumption stands in for a real layer's defects and for reactions on top of it, so the groups' amounts can add up to more than a real face holds. One further run has a single group. Where a layer was calculated in two cells, and its lone fragment binds more strongly in the wider one than in the narrower, that gain is left out, as is any smaller repulsion."}, "checks_against_measurements": ["This model missed our pass mark against published processes (70% of each outcome right, and temperatures within 50 K, better than guessing their median and 75% in order). So did an earlier version, whose cases guided its changes. It ran at its own doses, on flat faces, and is fitted to no case, but wasn't built blind to any. Growth counted, self-limited or not, at any temperature that the paper tried, unless one foreign solid stayed favoured. The figures are rev-vdW-DF2's. Its new cases are too few for a pass. Of 6 processes that grew the metal, it grew it in 3, but all of those are just old cases with one more dose. In 6 that grew an oxide or a nitride, it grew no metal, but nothing else either. For 7 precursors, its temperatures of decomposition were a mean 219 K from the published ones (42% of the absolute temperature; +162 K with its sign), or 120 K (23%; +40 K) if their carbon can become graphite, against 85 K for guessing their median. Many of the published ones are only upper bounds, and one is disputed. On the old cases, which are no test of the changes, it grew the metal in 19 of the 24 that did (RPBE in 4, and rev-vdW-DF2 in 2 if every adsorbate crowds every other), and wrongly in 3 of the 11 that didn't. It was off by 78 K (16%; +58 K) in 18 lowest reported temperatures of growth, against 47 K for guessing, and by 267 K (50%; +255 K) in 8 of decomposition, or 126 K (24%; +37 K) with graphite, against 86 K. Temperatures outside 50 to 650 °C count as those ends, and without graphite 9 of the 15 precursors didn't decompose below 650 °C. Most of the processes that grew the metal burn the ligands of Ru, Rh or Ir, and none confirms the model's growth from a chloride, or of a silicide or an aluminide.", "Against the tabulated enthalpies of 26 whole reactions of 12 precursors (halides, carbonyls and RuO₄), for each molecule of precursor, the mean absolute error was 1.57 eV (47% of the mean size) in rev-vdW-DF2, 1.59 (47%) in r²SCAN+rVV10, 1.94 (57%) in optB88-vdW and 1.76 (52%) in RPBE. Every one was too far uphill in every method, so the methods' spread doesn't show this error. VASP repeated three of them in all but RPBE, and was a further 0.05 to 0.36 eV uphill (2% to 13% of the error). In rev-vdW-DF2, 93 differences between them of over 0.3 eV (5.1 on average) were 15% off, and 95% had the right sign. So rev-vdW-DF2 missed our pass mark (0.5 eV and 15%). For 3 that burn two precursors' ligands, the mean absolute error was 5.53 eV (8.9% of the mean size) in rev-vdW-DF2, 4.46 (7.1%) in r²SCAN+rVV10, 5.67 (9.1%) in optB88-vdW and 4.88 (7.8%) in RPBE. So rev-vdW-DF2 missed our pass mark (the same).", "Against 15 barriers of small molecules on Ru, Rh, Ir and NiAl, derived from measurements (three are those of functionals that match molecular beams, one of them RPBE), the mean absolute error was 0.41 eV (46% of the mean size) in rev-vdW-DF2, 0.50 (55%) in r²SCAN+rVV10, 0.35 (39%) in optB88-vdW and 0.16 (18%) in RPBE. On average rev-vdW-DF2 put the 7 from the gas 0.56 eV (77%) too low, the 5 splittings on the surface 0.29 eV (31%) too low and the 3 recombinations 0.28 eV (22%) too high. In rev-vdW-DF2, 29 differences between them of over 0.2 eV (0.87 on average) were 58% off, and 86% had the right sign. So rev-vdW-DF2 missed our pass mark (0.2 eV and 25%, with differences under 50% off and 85% right in sign). RPBE met it. Trends between faces are barely tested. No measured case had a halogen, a precursor or a large ligand, or was on Mo or a silicide.", "Against 9 binding energies of H, O and small molecules on Ru, Rh and Ir, derived from measurements, the mean absolute error was 0.33 eV (29% of the mean size) in rev-vdW-DF2, 0.49 (43%) in r²SCAN+rVV10, 0.33 (29%) in optB88-vdW and 0.29 (25%) in RPBE. In rev-vdW-DF2, all of them were too strong. RPBE's error is mostly that of NH₃ and two alkanes, which it binds too weakly or not at all. In rev-vdW-DF2, 7 differences between them of over 0.2 eV (0.61 on average) were 25% off, and 100% had the right sign. So rev-vdW-DF2 missed our pass mark (0.2 eV and 25%, with differences under 50% off and 85% right in sign). Trends between faces are barely tested. No measured case had a halogen, a precursor or a large ligand, or was on Mo or a compound."], "this_network": {"fragments": 69, "steps": {"with a saddle": 102, "with no saddle on their lowest proposed path": 4, "with an estimated top": 1, "dropped, since a fragment of theirs falls apart by itself": 1}, "layers": 15}, "how_steps_are_given": "Each functional's list is the reaction energy and the barrier (electronic, in eV), and log10 of the rate constant per second at 200, 300 and 400 °C. All are for the bare face, and count from reactants that lie apart, so crowding changes them. A rate is the constant times each reactant's coverage, and a landing's is for one site at its dose's pressure. The bonds and the prefactor are rev-vdW-DF2's, and the prefactor goes with the electronic barrier at 300 °C. The lists of fastest steps rank only scissions, chosen transfers and desorption, and not additions or most other reverse steps, which may be faster.", "cycle": {"simulation": "rev-vdW-DF2's at 400 °C", "outcome": "etching; a dose converts or removes nearly all of the main solid within reach, so the amounts may depend on that assumed depth", "route": "A closed route for one unit of film, which doesn't run at any useful rate. It's pieced together from the commonest steps in any of that simulation's cycles, with a preference for taking up a co-reactant and for ordinary by-products.", "net": {"reaction": "Sc(Me-amd)3(g) + 3/2 [AlI3]2(g) + 3 H2(g) → Al3Sc(s) + 3 CH3CHNCH3(g) + 3 HCN(g) + 9 HI(g)", "electronic energy, and free energy at 200, 300 and 400 °C with each gas at 1 bar, in eV": {"rev-vdW-DF2": [17.8, 9.97, 8.56, 7.16], "r²SCAN+rVV10": [19.14, 11.31, 9.9, 8.51], "optB88-vdW": [18.51, 10.69, 9.27, 7.88], "RPBE": [15.32, 7.49, 6.08, 4.68]}, "agreement": "The functionals agree on the sign at 300 °C, where they differ by up to 3.82 eV, or 45% of its mean size.", "by_other_methods": {"about": "Enthalpy at 298 K, partly from measurement. The gases and the solid's free atoms are in each method, in Gaussians, with rev-vdW-DF2's vibrations. The atoms condense by their elements' measured enthalpies of sublimation (CRC Handbook, 2000), and a compound forms from its elements in rev-vdW-DF2. It has no spin–orbit coupling, whose lowering of a heavy atom would put deposition further downhill. No rate or simulation uses it. Against the tabulated enthalpies of 12 reductions of gaseous halides and oxides by H₂, the mean absolute error was 0.46 eV (20% of the mean size) in ωB97M-V, 0.55 (23%) in ωB97M(2) and 0.35 (15%) in CCSD(T). So ωB97M-V missed our pass mark (0.5 eV and 15%). On the 26 reactions by which the slabs' methods were checked, the mean absolute error was 0.72 eV (21% of the mean size) in ωB97M-V, 0.85 (25%) in ωB97M(2) and 0.32 (9.4%) in CCSD(T). On the 3 that burn ligands, the mean absolute error was 1.68 eV (2.7% of the mean size) in ωB97M-V, 1.68 (2.7%) in ωB97M(2) and 0.32 (2.1%) in CCSD(T) (on the 1 that gave a value). No scored case had Rh or Ir.", "enthalpy_at_25_°C_eV": {"ωB97M-V": 17.14, "ωB97M(2)": 17.24}}}, "doses": [{"dose": "Sc(Me-amd)3", "sum": "2 Al3Sc(s) + Sc(Me-amd)3(g) → 3 ScAl2(s) + 3 CH3CHNCH3(g) + 3 HCN(g) + 3/2 H2(g)", "steps": [{"step": "Sc(Me-amd)3(g) → Sc(Me-amd)3*", "rev-vdW-DF2": [-2.61, 0.0, 3.7, 3.6, 3.6], "r²SCAN+rVV10": [-2.73, 0.0, 3.7, 3.6, 3.6], "optB88-vdW": [-2.78, 0.0, 3.7, 3.6, 3.6], "RPBE": [0.24, 0.24, -9.2, -8.5, -8.0]}, {"step": "Sc(Me-amd)3* → Sc(Me-amd)2* + Me-amd*", "rev-vdW-DF2": [-0.33, 0.18, 10.2, 10.6, 10.8], "r²SCAN+rVV10": [-0.36, 0.21, 9.9, 10.3, 10.6], "optB88-vdW": [-0.28, 0.17, 10.3, 10.6, 10.8], "RPBE": [-0.38, 0.14, 10.6, 10.9, 11.1], "bonds_at_the_saddle": "Sc–N 2.79 Å", "log10_prefactor": 12.1}, {"step": "Sc(Me-amd)2* → Sc(CH3NC(CH3)NCH2)(Me-amd)* + H*", "rev-vdW-DF2": [-0.01, 0.93, 5.0, 6.4, 7.4], "r²SCAN+rVV10": [-0.04, 1.0, 4.2, 5.7, 6.8], "optB88-vdW": [0.01, 0.98, 4.3, 5.9, 6.9], "RPBE": [0.13, 1.08, 3.3, 5.0, 6.2], "bonds_at_the_saddle": "C–H 1.79 Å", "log10_prefactor": 14.5}, {"step": "Sc(CH3NC(CH3)NCH2)(Me-amd)* → Sc(Me-amd)* + CH3NC(CH3)NCH2*", "rev-vdW-DF2": [0.49, 0.91, 1.3, 2.9, 4.1], "r²SCAN+rVV10": [0.42, 0.91, 1.2, 2.9, 4.1], "optB88-vdW": [0.55, 0.92, 1.1, 2.8, 4.0], "RPBE": [0.59, 1.4, -3.9, -1.4, 0.4], "bonds_at_the_saddle": "Sc–N 3.19 Å", "log10_prefactor": 10.9}, {"step": "Sc(Me-amd)* → Sc(CH3NC(CH3)NCH2)* + H*", "rev-vdW-DF2": [0.07, 0.98, 3.4, 4.9, 6.0], "r²SCAN+rVV10": [0.07, 1.09, 2.2, 3.9, 5.2], "optB88-vdW": [0.08, 1.01, 3.1, 4.7, 5.8], "RPBE": [0.46, 1.22, 0.9, 2.8, 4.2], "bonds_at_the_saddle": "C–H 1.81 Å", "log10_prefactor": 13.5}, {"step": "Sc(CH3NC(CH3)NCH2)* → Sc* + CH3NC(CH3)NCH2*", "note": "Its lowest proposed path had no saddle. Any further barrier is the height of a pose on that path over the lowest one.", "rev-vdW-DF2": [0.83, 1.09, 0.9, 3.0, 4.4], "r²SCAN+rVV10": [0.89, 1.22, -0.5, 1.8, 3.5], "optB88-vdW": [0.84, 1.09, 0.9, 2.9, 4.4], "RPBE": [1.03, 1.3, -1.4, 1.1, 2.8], "log10_prefactor": 12.5}, {"step": "CH3NC(CH3)NCH2* → CH3CNCH3* + CH2N*", "times": "2", "rev-vdW-DF2": [-0.19, 0.81, 4.0, 5.4, 6.4], "r²SCAN+rVV10": [-0.13, 0.91, 3.0, 4.6, 5.7], "optB88-vdW": [-0.28, 0.73, 4.9, 6.1, 7.0], "RPBE": [-0.06, 1.08, 1.2, 3.1, 4.4], "bonds_at_the_saddle": "N–C 1.89 Å", "log10_prefactor": 12.5}, {"step": "Me-amd* → CH3CNCH3* + CH3N*", "rev-vdW-DF2": [-0.94, 0.32, 9.5, 10.0, 10.4], "r²SCAN+rVV10": [-1.03, 0.29, 9.8, 10.3, 10.7], "optB88-vdW": [-0.98, 0.33, 9.4, 9.9, 10.4], "RPBE": [-1.03, 0.35, 9.2, 9.8, 10.2], "bonds_at_the_saddle": "N–C 1.80 Å", "log10_prefactor": 12.9}, {"step": "CH3N* → CH2N* + H*", "rev-vdW-DF2": [0.66, 0.95, 4.4, 5.9, 7.0], "r²SCAN+rVV10": [0.74, 1.02, 3.7, 5.3, 6.4], "optB88-vdW": [0.65, 0.98, 4.1, 5.6, 6.7], "RPBE": [0.72, 1.02, 3.6, 5.3, 6.4], "bonds_at_the_saddle": "C–H 1.79 Å", "log10_prefactor": 14.2}, {"step": "CH2N* → HCN* + H*", "times": "3", "rev-vdW-DF2": [0.25, 1.0, 3.6, 5.1, 6.3], "r²SCAN+rVV10": [0.11, 1.0, 3.5, 5.1, 6.2], "optB88-vdW": [0.2, 1.02, 3.3, 4.9, 6.1], "RPBE": [0.44, 1.08, 2.7, 4.5, 5.7], "bonds_at_the_saddle": "C–H 1.59 Å", "log10_prefactor": 13.9}, {"step": "CH3CNCH3* + H* → CH3CHNCH3*", "times": "3", "rev-vdW-DF2": [0.04, 0.54, 7.0, 8.1, 8.8], "r²SCAN+rVV10": [0.05, 0.59, 6.5, 7.6, 8.4], "optB88-vdW": [0.05, 0.57, 6.7, 7.8, 8.5], "RPBE": [0.03, 0.56, 6.8, 7.9, 8.6], "bonds_at_the_saddle": "C–H 1.59 Å", "log10_prefactor": 12.8}, {"step": "CH3CHNCH3* → CH3CHNCH3(g)", "times": "3", "rev-vdW-DF2": [1.78, 1.78, -0.1, 3.0, 5.2], "r²SCAN+rVV10": [1.93, 1.93, -1.8, 1.7, 4.1], "optB88-vdW": [1.82, 1.82, -0.6, 2.7, 4.9], "RPBE": [0.61, 0.61, 12.3, 13.1, 13.1], "log10_prefactor": 18.7}, {"step": "HCN* → HCN(g)", "times": "3", "rev-vdW-DF2": [1.74, 1.74, -1.3, 1.8, 4.1], "r²SCAN+rVV10": [1.94, 1.94, -3.4, 0.1, 2.6], "optB88-vdW": [1.8, 1.8, -2.0, 1.3, 3.6], "RPBE": [0.9, 0.9, 7.7, 9.3, 10.4], "log10_prefactor": 17.1}, {"step": "2 H* → H2*", "times": "3/2", "note": "Its top is the highest of several saddles.", "rev-vdW-DF2": [0.59, 1.05, 2.3, 4.3, 5.6], "r²SCAN+rVV10": [0.71, 1.14, 1.3, 3.5, 4.9], "optB88-vdW": [0.6, 1.1, 1.8, 3.8, 5.2], "RPBE": [0.52, 1.03, 2.5, 4.4, 5.8], "bonds_at_the_saddle": "H–H 1.01 Å", "log10_prefactor": 13.5}, {"step": "H2* → H2(g)", "times": "3/2", "rev-vdW-DF2": [0.28, 0.28, 11.8, 12.1, 12.3], "r²SCAN+rVV10": [0.3, 0.3, 11.5, 11.9, 12.2], "optB88-vdW": [0.27, 0.27, 11.9, 12.2, 12.4], "RPBE": [0.09, 0.09, 13.0, 13.1, 13.1], "log10_prefactor": 14.6}, {"step": "Sc* → Sc(s)", "reaction_energy_eV": {"rev-vdW-DF2": -0.43, "r²SCAN+rVV10": -0.4, "optB88-vdW": -0.45, "RPBE": -0.41}}, {"step": "Al3Sc(s) → ScAl2(s) + Al*", "times": "2", "reaction_energy_eV": {"rev-vdW-DF2": 0.48, "r²SCAN+rVV10": 0.39, "optB88-vdW": 0.41, "RPBE": 0.42}}, {"step": "Sc(s) + Al* → ScAl(s)", "reaction_energy_eV": {"rev-vdW-DF2": -1.0, "r²SCAN+rVV10": -1.02, "optB88-vdW": -0.94, "RPBE": -0.97}}, {"step": "ScAl(s) + Al* → ScAl2(s)", "reaction_energy_eV": {"rev-vdW-DF2": -0.59, "r²SCAN+rVV10": -0.7, "optB88-vdW": -0.53, "RPBE": -0.67}}]}, {"dose": "AlI3", "sum": "3 ScAl2(s) + 3/2 [AlI3]2(g) → 3 Al3Sc(s) + 9 I*", "steps": [{"step": "[AlI3]2(g) → 2 AlI3*", "times": "3/2", "rev-vdW-DF2": [-4.04, 0.0, 3.1, 1.4, 0.2], "r²SCAN+rVV10": [-3.93, 0.0, 4.0, 2.5, 1.1], "optB88-vdW": [-4.05, 0.0, 3.4, 1.7, 0.4], "RPBE": [-1.91, 0.0, -0.9, -1.9, -2.6]}, {"step": "AlI3* → AlI2* + I*", "times": "3", "rev-vdW-DF2": [-0.07, 0.19, 10.4, 10.7, 11.0], "r²SCAN+rVV10": [-0.09, 0.18, 10.4, 10.8, 11.0], "optB88-vdW": [-0.05, 0.2, 10.3, 10.6, 10.9], "RPBE": [-0.08, 0.14, 10.9, 11.1, 11.3], "bonds_at_the_saddle": "Al–I 3.14 Å", "log10_prefactor": 12.4}, {"step": "AlI2* → AlI* + I*", "times": "3", "rev-vdW-DF2": [-0.18, 0.08, 11.6, 11.7, 11.8], "r²SCAN+rVV10": [-0.33, 0.04, 12.0, 12.1, 12.1], "optB88-vdW": [-0.16, 0.09, 11.5, 11.7, 11.8], "RPBE": [-0.38, 0.0, 13.0, 13.0, 12.9], "bonds_at_the_saddle": "Al–I 3.06 Å", "log10_prefactor": 12.4}, {"step": "AlI* → Al* + I*", "times": "3", "rev-vdW-DF2": [-0.26, 0.03, 12.3, 12.3, 12.3], "r²SCAN+rVV10": [-0.19, 0.21, 10.3, 10.7, 11.0], "optB88-vdW": [-0.24, 0.02, 12.4, 12.4, 12.4], "RPBE": [0.08, 0.33, 9.0, 9.6, 10.0], "bonds_at_the_saddle": "Al–I 3.23 Å", "log10_prefactor": 12.5}, {"step": "ScAl2(s) + Al* → Al3Sc(s)", "times": "3", "reaction_energy_eV": {"rev-vdW-DF2": -0.48, "r²SCAN+rVV10": -0.39, "optB88-vdW": -0.41, "RPBE": -0.42}}]}, {"dose": "H2", "sum": "9/2 H2(g) + 9 I* → 9 HI(g)", "steps": [{"step": "H2(g) → H2*", "times": "9/2", "rev-vdW-DF2": [-0.28, 0.0, 5.8, 5.7, 5.7], "r²SCAN+rVV10": [-0.3, 0.0, 5.8, 5.7, 5.7], "optB88-vdW": [-0.27, 0.0, 5.8, 5.7, 5.7], "RPBE": [-0.09, 0.0, 4.9, 5.0, 5.1]}, {"step": "H2* → 2 H*", "times": "9/2", "note": "Its top is the highest of several saddles.", "rev-vdW-DF2": [-0.59, 0.46, 8.2, 8.9, 9.3], "r²SCAN+rVV10": [-0.71, 0.43, 8.6, 9.2, 9.6], "optB88-vdW": [-0.6, 0.5, 7.8, 8.5, 9.1], "RPBE": [-0.52, 0.52, 7.7, 8.4, 8.9], "bonds_at_the_saddle": "H–H 1.01 Å", "log10_prefactor": 12.9}, {"step": "H* + I* → HI*", "times": "9", "rev-vdW-DF2": [1.83, 1.94, -6.6, -3.0, -0.5], "r²SCAN+rVV10": [1.99, 2.08, -8.1, -4.2, -1.5], "optB88-vdW": [1.85, 1.96, -6.9, -3.2, -0.6], "RPBE": [1.68, 1.77, -4.9, -1.6, 0.8], "bonds_at_the_saddle": "I–H 1.65 Å", "log10_prefactor": 14.0}, {"step": "HI* → HI(g)", "times": "9", "rev-vdW-DF2": [0.53, 0.53, 9.3, 10.1, 10.7], "r²SCAN+rVV10": [0.53, 0.53, 9.4, 10.2, 10.8], "optB88-vdW": [0.56, 0.56, 9.0, 9.9, 10.5], "RPBE": [0.1, 0.1, 13.0, 13.1, 13.1], "log10_prefactor": 14.8}]}]}, "competing_reactions": {"fastest_steps_of_each_reactant_and_ligand": {"Sc(Me-amd)3*": [{"step": "Sc(Me-amd)3* → Sc(Me-amd)2* + Me-amd*", "values": "as above"}, {"step": "Sc(Me-amd)3* → Sc(CH3NC(CH3)NCH2)(Me-amd)2* + H*", "rev-vdW-DF2": [-0.12, 0.92, 5.3, 6.7, 7.7], "r²SCAN+rVV10": [-0.19, 1.01, 4.3, 5.9, 7.0], "optB88-vdW": [-0.1, 0.97, 4.8, 6.3, 7.3], "RPBE": [0.09, 1.17, 2.7, 4.5, 5.8], "bonds_at_the_saddle": "C–H 1.72 Å", "log10_prefactor": 14.8}, {"step": "Sc(Me-amd)3* + H* → Sc(Me-amd)2* + HMe-amd*", "note": "Its top is the highest of several saddles.", "rev-vdW-DF2": [0.2, 1.28, 0.1, 2.4, 4.1], "r²SCAN+rVV10": [0.21, 1.37, -0.9, 1.6, 3.4], "optB88-vdW": [0.32, 1.36, -0.7, 1.8, 3.6], "RPBE": [-0.02, 1.25, 0.4, 2.7, 4.3], "bonds_at_the_saddle": "Sc–N 2.49 Å, N–H 1.25 Å", "log10_prefactor": 13.7}, {"step": "Sc(Me-amd)3* → Sc(Me-amd)3(g)", "rev-vdW-DF2": [2.61, 2.61, -4.5, 0.2, 3.4], "r²SCAN+rVV10": [2.73, 2.73, -5.7, -0.8, 2.6], "optB88-vdW": [2.78, 2.78, -6.3, -1.3, 2.1], "RPBE": [-0.24, 0.0, 13.0, 13.1, 13.1], "log10_prefactor": 23.1}], "AlI3*": [{"step": "AlI3* → AlI2* + I*", "values": "as above"}, {"step": "AlI3* → AlI3(g)", "rev-vdW-DF2": [2.52, 2.52, -9.4, -4.9, -1.7], "r²SCAN+rVV10": [2.53, 2.53, -9.5, -5.0, -1.8], "optB88-vdW": [2.54, 2.54, -9.6, -5.0, -1.9], "RPBE": [1.27, 1.27, 4.0, 6.1, 7.6], "log10_prefactor": 17.3}], "H2*": [{"step": "H2* → H2(g)", "values": "as above"}, {"step": "H2* → 2 H*", "values": "as above"}], "Me-amd*": [{"step": "Me-amd* → CH3CNCH3* + CH3N*", "values": "as above"}, {"step": "Me-amd* → CH3NC(CH3)NCH2* + H*", "rev-vdW-DF2": [-0.08, 1.02, 3.5, 5.1, 6.3], "r²SCAN+rVV10": [-0.15, 1.08, 2.8, 4.6, 5.8], "optB88-vdW": [-0.05, 1.05, 3.2, 4.8, 6.0], "RPBE": [-0.25, 1.16, 2.0, 3.9, 5.2], "bonds_at_the_saddle": "C–H 1.93 Å", "log10_prefactor": 14.1}]}, "the_precursor_alone": {"about": "One dose and purge of the precursor on the clean face at 400 °C, in rev-vdW-DF2's simulation.", "gases_given_off_less_taken_up_per_nm2": {"H2(g)": 10, "Sc(Me-amd)3(g)": -0.87, "CH3CHNCH3(g)": 0.34, "HCN(g)": 0.072, "CH3NCCH2(g)": 0.07, "C2H2(g)": 0.026, "C2H4(g)": 0.012}, "left_on_each_nm2": {"N*": 4.7, "C2*": 4.2, "C*": 0.7, "Al*": 0.12}, "one_of_its_routes": "2 Al3Sc(s) + Sc(Me-amd)3(g) → 3 ScAl2(s) + 3 CH3CHNCH3(g) + 3 H2(g) + 3/2 C2* + 3 N*", "steps": [{"step": "Sc(Me-amd)3(g) → Sc(Me-amd)3*", "values": "as above"}, {"step": "Sc(Me-amd)3* → Sc(Me-amd)2* + Me-amd*", "values": "as above"}, {"step": "Sc(Me-amd)2* → Sc(CH3NC(CH3)NCH2)(Me-amd)* + H*", "values": "as above"}, {"step": "Sc(CH3NC(CH3)NCH2)(Me-amd)* → Sc(Me-amd)* + CH3NC(CH3)NCH2*", "values": "as above"}, {"step": "Sc(Me-amd)* → Sc(CH3NC(CH3)NCH2)* + H*", "values": "as above"}, {"step": "Sc(CH3NC(CH3)NCH2)* → Sc* + CH3NC(CH3)NCH2*", "values": "as above"}, {"step": "CH3NC(CH3)NCH2* → CH3CNCH3* + CH2N*", "times": "2", "values": "as above"}, {"step": "Me-amd* → CH3CNCH3* + CH3N*", "values": "as above"}, {"step": "CH3N* → CH2N* + H*", "values": "as above"}, {"step": "CH2N* → HCN* + H*", "times": "3", "values": "as above"}, {"step": "HCN* → CH* + N*", "times": "3", "rev-vdW-DF2": [-0.53, 0.59, 7.3, 8.4, 9.1], "r²SCAN+rVV10": [-0.58, 0.62, 7.1, 8.2, 9.0], "optB88-vdW": [-0.65, 0.53, 8.0, 9.0, 9.6], "RPBE": [-0.47, 0.72, 6.0, 7.3, 8.2], "bonds_at_the_saddle": "C–N 2.14 Å", "log10_prefactor": 13.6}, {"step": "2 CH* → C2H2*", "times": "3/2", "rev-vdW-DF2": [-0.45, 0.61, 6.1, 7.3, 8.1], "r²SCAN+rVV10": [-0.24, 0.81, 3.9, 5.5, 6.5], "optB88-vdW": [-0.34, 0.67, 5.4, 6.7, 7.6], "RPBE": [-0.64, 0.54, 6.8, 7.9, 8.6], "bonds_at_the_saddle": "C–C 2.39 Å", "log10_prefactor": 12.6}, {"step": "C2H2* → CHC* + H*", "times": "3/2", "rev-vdW-DF2": [0.38, 1.45, -0.4, 2.0, 3.7], "r²SCAN+rVV10": [0.25, 1.52, -1.2, 1.4, 3.2], "optB88-vdW": [0.35, 1.47, -0.7, 1.8, 3.5], "RPBE": [0.59, 1.52, -1.3, 1.3, 3.1], "bonds_at_the_saddle": "C–H 1.57 Å", "log10_prefactor": 14.7}, {"step": "CHC* → C2* + H*", "times": "3/2", "rev-vdW-DF2": [-0.21, 0.88, 5.0, 6.4, 7.5], "r²SCAN+rVV10": [-0.19, 1.01, 3.7, 5.4, 6.5], "optB88-vdW": [-0.26, 0.89, 4.9, 6.4, 7.4], "RPBE": [-0.07, 0.99, 3.9, 5.5, 6.7], "bonds_at_the_saddle": "C–H 1.58 Å", "log10_prefactor": 14.2}, {"step": "CH3CNCH3* + H* → CH3CHNCH3*", "times": "3", "values": "as above"}, {"step": "CH3CHNCH3* → CH3CHNCH3(g)", "times": "3", "values": "as above"}, {"step": "2 H* → H2*", "times": "3", "values": "as above"}, {"step": "H2* → H2(g)", "times": "3", "values": "as above"}, {"step": "Sc* → Sc(s)", "values": "as above"}, {"step": "Al3Sc(s) → ScAl2(s) + Al*", "times": "2", "values": "as above"}, {"step": "1/2 Sc(s) + Al* → 1/2 ScAl2(s)", "times": "2", "reaction_energy_eV": {"rev-vdW-DF2": -0.8, "r²SCAN+rVV10": -0.86, "optB88-vdW": -0.74, "RPBE": -0.82}}]}, "by_thermodynamics": {"about": "Each reactant's most favourable overall reaction by itself or with the film, whatever its rate, among the calculated solids and this network's gases, by rev-vdW-DF2's free energy at 300 °C.", "Sc(Me-amd)3": {"reaction": "16/3 Al3Sc(s) + Sc(Me-amd)3(g) → 4 Al4C3(s) + 1/3 ScH2(s) + 6 ScN(s) + 79/6 H2(g)", "electronic energy, and free energy at 200, 300 and 400 °C with each gas at 1 bar, in eV": {"rev-vdW-DF2": [-13.8, -22.53, -23.66, -24.84], "r²SCAN+rVV10": [-15.39, -24.12, -25.25, -26.43], "optB88-vdW": [-16.66, -25.39, -26.52, -27.7], "RPBE": [-6.73, -15.46, -16.6, -17.77]}, "agreement": "The functionals agree on the sign at 300 °C, where they differ by up to 9.92 eV, or 43% of its mean size."}, "AlI3": {"reaction": "Al3Sc(s) + AlI3(g) → ScI3(s) + 4 Al(s)", "electronic energy, and free energy at 200, 300 and 400 °C with each gas at 1 bar, in eV": {"rev-vdW-DF2": [-1.68, -0.82, -0.65, -0.49], "r²SCAN+rVV10": [-2.0, -1.14, -0.98, -0.82], "optB88-vdW": [-1.82, -0.96, -0.79, -0.63], "RPBE": [-0.49, 0.37, 0.53, 0.69]}, "agreement": "The functionals disagree on the sign at 300 °C, where they differ by up to 1.51 eV, or 205% of its mean size."}, "H2": "none"}, "decomposition_in_the_gas": {"method": "Single points in Gaussian bases in our DFT code, on PBE0-D3(BJ) structures, for the single steps that a search with the learned potential OrbMol-v2 found likeliest. Saddles have transition-state theory's rates, and bonds that break without one a ceiling, from rejoining at every collision. The rates are for 10 Pa of the vapour in 100 Pa of N2, and are forward ones alone, so less is lost where the products rejoin. Surfaces, chains and routes of several steps aren't counted, and can be far faster. Against 5 measured rates of silanes' and aluminium alkyls' eliminations at high pressure, the rates were off by a mean factor of 18.1 in ωB97M-V, 19.8 in PBE0-D3(BJ) and 86.0 in r²SCAN-D4. As free-energy barriers, in ωB97M-V, 8 differences between them of over 0.2 eV (0.68 on average) were 29% off, and 100% had the right sign. So ωB97M-V missed our pass mark (tenfold, with differences under 50% off and 85% right in sign). No transition metal's rate was checked, nor the slowing at low pressure. These rates aren't in the simulation.", "Sc(Me-amd)3": {"fastest_at_400_°C": "Sc(Me-amd)3 → Sc(CH3NC(CH2)NCH3)(Me-amd) + HMe-amd", "log10 of a ceiling on the calculated channels' forward rate per second at 200, 300 and 400 °C": {"ωB97M-V": [-11.9, -6.5, -2.8], "PBE0-D3(BJ)": [-10.9, -5.7, -2.0], "r²SCAN-D4": [-10.8, -5.7, -2.0], "ωB97M(2)": [-12.3, -6.8, -3.0]}}, "AlI3": {"fastest_at_400_°C": "AlI3 → AlI2 + I", "log10 of a ceiling on the calculated channels' forward rate per second at 200, 300 and 400 °C": {"ωB97M-V": [-21.0, -15.3, -11.3], "PBE0-D3(BJ)": [-20.9, -15.2, -11.2], "r²SCAN-D4": [-20.4, -14.8, -10.9], "ωB97M(2)": [-22.0, -16.1, -12.0], "CCSD(T)": [-21.9, -16.1, -12.0]}, "notes_on_the_results": {"doubts": ["The splitting of Al2I6 isn't counted as decomposition. In ωB97M-V, 14.1% of the formula units in 10 Pa are single AlI3 at 100 °C, and 100% at 400 °C. The total lacks their reactions with each other, and the oligomers' own channels."]}}, "H2": {"fastest_at_400_°C": "H2 → 2 H", "log10 of a ceiling on the calculated channels' forward rate per second at 200, 300 and 400 °C": {"ωB97M-V": [-39.8, -31.6, -25.8], "PBE0-D3(BJ)": [-38.0, -30.1, -24.5], "r²SCAN-D4": [-39.4, -31.3, -25.6], "ωB97M(2)": [-39.8, -31.6, -25.8], "CCSD(T)": [-40.2, -31.9, -26.1]}}}}, "simulated_growth": {"about": "Simulated every 25 °C. Growth is the metal's atoms a nm² in the last cycle, and counts from 0.15. It's unlimited, as in chemical vapour deposition, if it's over 30 or if a dose of the precursor by itself still deposits over a quarter as much after 200 to 1,900 s of it, on the shared steps, which lack any traps or routes that this cycle's add. That deposit may then still be changing, by tenfold or more. What one reactant deposits otherwise is named at about that share, and etching is a net loss of the metal. Such rates assume an endless supply of gas. Self-limited growth needn't be saturated, since the cycle may clear the residues that stop a reactant by itself. A window is where growth is self-limited, the metal's share of the deposit is within 9 at.% of the film's, the precursor doesn't go on depositing with its residues, and no foreign solid is named. One is named only if it's favoured at the end of every dose (in unlimited growth, of the precursor's), among the elements and the incomplete set of compounds, nearly all binary, that were calculated. The face also has to hold over one atom a nm² of each of its foreign elements, even if only in whole ligands, so a solid may be favoured within a window too. Of several, the one that gains most for each of its atoms is named, though another may be more stable. All four functionals put every checked deposition from a halide, a carbonyl or RuO4 too far uphill, by about half of its enthalpy's mean size, so a lack of growth, or etching, may be false even where they agree.", "doubt": "As the precursor lands, a ligand already lets go of much of its hold on the metal, so its binding includes that, and its first barriers aren't those of the whole molecule. Whether a search finds such a form is partly chance, and can make similar precursors' binding differ by over 2 eV. The precursor's carbon has no sink in the model's main runs, so any that stays shuts the face, and limits the growth by assumption. A lack of deposition by the precursor alone, or a window's upper end, is therefore no sign that it's stable. In the other limit, if its carbon can also become graphite with no barrier, which may be too easy, the precursor alone first goes on depositing at 625 °C in rev-vdW-DF2. Only bare C atoms and chains become graphite, so any other fragments can jam the face, and delay that by over 100 K. ScI3 leaves as fast as its vapour pressure in the model allows at 250 to 300 °C in rev-vdW-DF2; 300 to 375 °C in optB88-vdW. That rate is an upper bound, and the pressure can be several powers of ten off, so any etching, onset or end of growth there is unsure. In rev-vdW-DF2 at 325 to 400 °C a dose converts or removes nearly all of the main solid in the one layer within reach, so with a deeper reach it might go on. Near or below the simulated amounts of N*, DFT's layers rebuild the face or react, so their saturation is unsure, and a real face may go on reacting.", "rev-vdW-DF2": {"outcomes": {"50 to 75 °C": "no growth of Al3Sc, with solid AlN favoured", "100 to 250 °C": "no growth of Al3Sc, with solid ScN favoured", "275 to 300 °C": "etching, with solid ScN favoured", "325 °C": "etching, with solid AlN favoured; a dose converts or removes nearly all of the main solid within reach, so the amounts may depend on that assumed depth", "350 to 550 °C": "etching; a dose converts or removes nearly all of the main solid within reach, so the amounts may depend on that assumed depth", "575 to 650 °C": "etching, with solid C favoured; a dose converts or removes nearly all of the main solid within reach, so the amounts may depend on that assumed depth"}, "°C": [100, 150, 200, 250, 300, 350, 400], "Sc in a cycle": [0, 0, 0, -0.045, -1.3, -3.8, -3.8], "Al in a cycle": [0.0056, 0, 0, -0.14, -4.0, -11, -11], "Sc from the precursor alone, with no sink for its carbon": [0, 0.0089, 0, 0, 0, 0, 0], "Sc from the precursor alone, if its residues can form solids, and its carbon graphite, with no barrier": [0, 0.027, 0, 0, 0, 0, 0], "C left in broken ligands by its first dose": [7.1, 6.7, 7.8, 9.0, 9.0, 9.0, 9.0], "at_250_°C_where_the_cycles_give_no_growth": {"left_on_each_nm2": {"N*": 14, "ScI3*": 2.2, "Al*": 0.29}}}, "r²SCAN+rVV10": {"outcomes": {"50 to 100 °C": "no growth of Al3Sc, with solid AlN favoured", "125 to 275 °C": "no growth of Al3Sc, with solid ScN favoured", "300 to 350 °C": "no growth of Al3Sc, with solid AlN favoured", "375 to 425 °C": "etching, with solid AlN favoured", "450 °C": "etching, with solid AlN favoured; a dose converts or removes nearly all of the main solid within reach, so the amounts may depend on that assumed depth", "475 to 650 °C": "etching; a dose converts or removes nearly all of the main solid within reach, so the amounts may depend on that assumed depth"}, "°C": [100, 150, 200, 250, 300, 350, 400], "Sc in a cycle": [0, 0, 0, 0, 0, -0.044, -0.57], "Al in a cycle": [0, 0, 0, 0, -0.011, -0.13, -1.7], "Sc from the precursor alone, with no sink for its carbon": [0, 0, 0.011, 0, 0, 0, 0], "Sc from the precursor alone, if its residues can form solids, and its carbon graphite, with no barrier": [0, 0, 0.01, 0, 0, 0, 0], "C left in broken ligands by its first dose": [7.2, 7.1, 6.7, 8.6, 8.8, 8.7, 8.7], "at_350_°C_where_the_cycles_give_no_growth": {"left_on_each_nm2": {"N*": 14, "Al*": 5.8, "I*": 3.3, "ScI3*": 0.097}}}, "optB88-vdW": {"outcomes": {"50 to 300 °C": "no growth of Al3Sc, with solid ScN favoured", "325 °C": "etching, with solid ScN favoured", "350 °C": "etching, with solid ScN favoured; a dose converts or removes nearly all of the main solid within reach, so the amounts may depend on that assumed depth", "375 to 450 °C": "etching, with solid C favoured; a dose converts or removes nearly all of the main solid within reach, so the amounts may depend on that assumed depth", "475 to 600 °C": "etching; a dose converts or removes nearly all of the main solid within reach, so the amounts may depend on that assumed depth", "625 to 650 °C": "etching, with solid C favoured; a dose converts or removes nearly all of the main solid within reach, so the amounts may depend on that assumed depth"}, "°C": [100, 150, 200, 250, 300, 350, 400], "Sc in a cycle": [0, -0.0072, 0, 0, -0.042, -1.7, -3.8], "Al in a cycle": [0, -0.023, -0.0097, -0.013, -0.15, -5.2, -11], "Sc from the precursor alone, with no sink for its carbon": [0, 0.0079, 0, 0, 0, 0, 0], "Sc from the precursor alone, if its residues can form solids, and its carbon graphite, with no barrier": [0, 0.019, 0, 0, 0, 0, 0], "still_changing_in_the_last_cycle": "225 °C", "C left in broken ligands by its first dose": [7.0, 6.8, 7.8, 9.2, 9.0, 9.0, 9.0], "at_300_°C_where_the_cycles_give_no_growth": {"left_on_each_nm2": {"N*": 8.4, "ScI3*": 2.2, "C2*": 2.0, "C*": 0.95}}}, "RPBE": {"outcomes": {"50 °C": "no growth of Al3Sc, with solid ScH2 favoured", "75 to 200 °C": "no growth of Al3Sc", "225 to 250 °C": "etching", "275 to 650 °C": "etching; a dose converts or removes nearly all of the main solid within reach, so the amounts may depend on that assumed depth"}, "°C": [100, 150, 200, 250, 300, 350, 400], "Sc in a cycle": [-0.038, 0, -0.063, -1.4, -3.8, -3.8, -3.8], "Al in a cycle": [-0.12, -0.011, -0.19, -4.2, -11, -11, -11], "Sc from the precursor alone, with no sink for its carbon": [0, 0, 0, 0, 0, 0, 0], "Sc from the precursor alone, if its residues can form solids, and its carbon graphite, with no barrier": [0, 0, 0, 0, 0, 0, 0], "still_changing_in_the_last_cycle": "50 °C", "C left in broken ligands by its first dose": [0, 0, 0, 0, 0, 0, 0], "at_200_°C_where_the_cycles_give_no_growth": {"left_on_each_nm2": {"I*": 1.7, "Al*": 0.56}}}, "rev-vdW-DF2, if every adsorbate crowds every other": {"50 to 100 °C": "no growth of Al3Sc, with solid AlN favoured", "125 to 250 °C": "no growth of Al3Sc, with solid ScN favoured", "275 to 325 °C": "etching, with solid ScN favoured", "350 to 550 °C": "etching; a dose converts or removes nearly all of the main solid within reach, so the amounts may depend on that assumed depth", "575 to 650 °C": "etching, with solid C favoured; a dose converts or removes nearly all of the main solid within reach, so the amounts may depend on that assumed depth"}, "rev-vdW-DF2, if a metal atom can join or leave the film with one halogen, as at a kink": {"50 to 75 °C": "no growth of Al3Sc, with solid AlN favoured", "100 °C": "no growth of Al3Sc, with solid ScN favoured", "125 °C": "no growth of Al3Sc, with solid AlN favoured", "150 to 250 °C": "no growth of Al3Sc, with solid ScN favoured", "275 to 300 °C": "etching, with solid ScN favoured", "325 to 550 °C": "etching; a dose converts or removes nearly all of the main solid within reach, so the amounts may depend on that assumed depth", "575 to 650 °C": "etching, with solid C favoured; a dose converts or removes nearly all of the main solid within reach, so the amounts may depend on that assumed depth"}}, "one_simulated_cycle": {"about": "Cycle 100 of rev-vdW-DF2's simulation at 400 °C, on each nm². Only the largest amounts are given.", "doses": [{"dose": "Sc(Me-amd)3", "gases_given_off_less_taken_up": {"AlI(g)": 0.018, "H2(g)": 0.0074}, "left_after_its_purge": {"N*": 14, "Al*": 3.5, "ScI3*": 1.2, "I*": 0.32}, "change_in_solids": {"Al3Sc(s)": -1.2, "ScAl2(s)": 0.029}}, {"dose": "AlI3", "gases_given_off_less_taken_up": {"AlI(g)": 24, "AlI3(g)": -13, "ScI3(g)": 3.8, "I2(g)": 0.73, "I(g)": 0.1}, "left_after_its_purge": {"N*": 14, "I*": 6.2}, "change_in_solids": {"Al3Sc(s)": -2.6, "ScAl2(s)": -0.029}}, {"dose": "H2", "gases_given_off_less_taken_up": {"HI(g)": 2.4, "H2(g)": -1.2}, "left_after_its_purge": {"N*": 14, "I*": 3.8}, "change_in_solids": {}}]}, "simulated_window_up_to_400_°C": {"rev-vdW-DF2": "none", "r²SCAN+rVV10": "none", "optB88-vdW": "none", "RPBE": "none", "agreement": "No functional has one.", "rev-vdW-DF2, if every adsorbate crowds every other": "none", "rev-vdW-DF2, if a metal atom can join or leave the film with one halogen, as at a kink": "none"}}